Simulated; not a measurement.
{"formula": "BaGa2Si2O8", "space_group": "C2/c", "property": "refractive index and optical absorption", "method": {"name": "r²SCAN by independent particles, moved to HSE06's gap, without excitons, local fields, phonons or spin–orbit coupling", "program": "dft", "known_error": "In our tests on 54 crystals with direct gaps over 1.2 eV, it missed the refractive index measured below the gap by 3% on average, while Abbe numbers were about a quarter too high, and absorption near the edge was often only half the measured."}, "notes": ["The remaining notes are on the crystal's structure and ground state.", "A real form can lie above another if it is made at high pressure or temperature. DFT can also misrank two forms, as r²SCAN puts rutile above anatase, and hcp Co above bcc.", "The gap in r²SCAN is typically 20 to 30% too narrow, by our tests."], "structure": {"cell": {"a": 13.497, "b": 13.243, "c": 8.75, "beta": 100.86}, "sites": [["Ba", "8f", 0.1861, 0.2499, 0.2157], ["Ga", "8f", 0.0762, 0.1239, 0.534], ["Ga", "8f", 0.1301, 0.434, 0.886], ["Si", "8f", 0.0766, 0.3621, 0.5204], ["Si", "8f", 0.1444, 0.0706, 0.9046], ["O", "8f", 0.0447, 0.3676, 0.9917], ["O", "8f", 0.0604, 0.1172, 0.9967], ["O", "8f", 0.1072, 0.2496, 0.4689], ["O", "8f", 0.1159, 0.4308, 0.3894], ["O", "8f", 0.1353, 0.051, 0.3984], ["O", "8f", 0.1376, 0.3838, 0.6951], ["O", "8f", 0.1425, 0.1187, 0.7341], ["O", "8f", 0.2499, 0.1159, 0.0043]], "relaxed_in": "r²SCAN", "starting_structure": "a measured one from the Crystallography Open Database"}, "values": {"refractive_index_at_long_wavelengths": 1.61, "electronic_permittivity": 2.61, "refractive_index_at_589_nm": 1.63, "refractive_index_at_589_nm_by_polarisation": {"at 38° from a": 1.62, "along b": 1.63, "at 27° from c": 1.64}, "birefringence_at_long_wavelengths": 0.02, "birefringence_at_589_nm": 0.02, "abbe_number": 64, "onset_of_direct_absorption_at_1_per_μm_eV": 6.69, "onset_above_band_gap_eV": 0.69, "onset_of_direct_absorption_at_10_per_μm_eV": 7.31, "direct_absorption_at_589_nm_per_μm": 0, "efficiency_of_an_ideal_solar_cell_0.5_μm_thick_by_direct_absorption_percent": 0.0}, "ground_state": {"method": "r²SCAN", "program": "dft", "energy_above_hull_meV_per_atom": 10, "magnetic_order": "none"}, "notes_on_the_results": {"notes": ["Every transition is moved up by 1.19 eV, which makes the least direct gap 6.01 eV, as in HSE06. That is also its band gap, to within 0.02 eV.", "The transition across r²SCAN's least direct gap, at Γ, is forbidden or nearly so: its Kane energy 2|p|²/m is under 0.01 eV. The first transition at that point whose mean Kane energy is 1 eV or more lies 0.87 eV higher.", "Direct absorption that is under 1 per μm, but can still matter in a thick piece, begins at the least direct gap of 6.01 eV.", "Some polarisation reaches 1 per μm at 6.63 eV, and at 6.88 eV all of them do, a spread of 0.26 eV. The first polarisation lies along b and the last at 19° from c, 90° apart.", "Up to 13 eV, the mean ε₂, smoothed, has a peak of 2.3 at 9.9 eV.", "The onsets share the error of HSE06's gap. In our tests on crystals other than halides to which it gave 4 to 6 eV, HSE06 missed 14 measured band gaps by 0.4 eV on average, nearly always too narrow, and 28 edges of absorption by as much, either way.", "The remaining notes are on the crystal's structure and ground state.", "The crystal lies 10 meV per atom above another structure of this formula, one built by analogy with a form of BaAl₂Si₂O₈, in space group P2_1/c."]}, "run_times": {"this_property": ["HSE06 single point with band energies (52 atoms, 8 k-points, bands at 2 k-points): 39 s on 32 vCPUs (AMD EPYC).", "r²SCAN single point with independent-particle optics, 2 runs (52 atoms, 30 k-points): 37 s (1 k-point for the optics, 120 empty bands) and 20 min (181 empty bands) on 16 vCPUs (AMD EPYC).", "Together these used 5.8 vCPU-hours."]}}